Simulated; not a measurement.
{"formula": "Tl3SrMn2Cl9", "space_group": "P-3m1", "property": "Bader charges", "method": {"name": "r²SCAN+U+rVV10 (U = 1.7 eV on Mn), with Bader's analysis of the density", "program": "our DFT code", "known_error": "In our tests on over 100 crystals, our DFT code's and VASP's mean charges of an element differed by 0.01 e in the median, and by about 0.3 e at most, in perchlorates, where our DFT code's match a calculation with all the electrons."}, "notes": ["A Bader charge is not an oxidation state: in a salt it's usually smaller, and in an alloy it also counts how the atoms share the space.", "Our own script averages the atoms' charges, and gives any maximum of the density on a bond between two like atoms of a non-metal or metalloid to those atoms.", "The values leave out spin–orbit coupling.", "The remaining notes are on the crystal's structure and ground state.", "In our tests on five chlorides and bromides, the gap in r²SCAN with a U was up to 1.5 eV too narrow.", "With spin–orbit coupling a gap in r²SCAN+U+rVV10 is usually too narrow, so it needn't be nearer the real one than the gap without.", "r²SCAN+U+rVV10 can choose the wrong magnetic order, or give one to a crystal that really has none."], "structure": {"cell": {"a": 7.192, "c": 9.427}, "sites": [["Tl", "1a", 0, 0, 0], ["Tl", "2d", "1/3", "2/3", 0.2671], ["Sr", "1b", 0, 0, 0.5], ["Mn", "2d", "1/3", "2/3", 0.8393], ["Cl", "3e", 0.5, 0, 0], ["Cl", "6i", 0.1688, 0.8312, 0.6971]], "relaxed_in": "r²SCAN+U+rVV10 (U = 1.7 eV on Mn)", "starting_structure": "a calculated one from the Alexandria database"}, "values": {"mean_charges_e": {"Tl": 0.8, "Sr": 1.61, "Mn": 1.46, "Cl": -0.77}, "mean_basin_volumes_Å3": {"Tl": 34.1, "Sr": 18.1, "Mn": 10.8, "Cl": 30.8}}, "ground_state": {"method": "r²SCAN+U+rVV10", "program": "our DFT code", "energy_above_hull_meV_per_atom": 58, "magnetic_order": "antiferromagnetic"}, "run_times": {"this_property": ["Our DFT code, r²SCAN+U+rVV10 single point with Bader charges (15 atoms, 108 k-points, spin-polarised): 33 s on 16 vCPUs (Intel Xeon)."]}}